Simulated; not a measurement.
{"formula": "SrOs2F11", "space_group": "I4/mcm", "property": "relaxed structure and formation energy", "method": {"name": "r²SCAN", "program": "dft", "known_error": "On oxides and halides in our tests, it missed measured formation enthalpies by 0.07 eV per atom and volumes by 1% on average. Its competing phases and elements may have used any of our builds. Put on one zero, their energies agreed within 0.13 meV per atom in nine of ten, but about one magnetic run in fifty ended in another state."}, "notes": ["A learned potential took the relaxation's first steps, and DFT finished it. No distortion of lower symmetry was looked for, except any that an order of spins or orbitals brings, so the crystal may be unstable against one.", "The values with spin–orbit coupling rest on a further run, with no atom moved and the spins started along c. All the others leave it out.", "The hull is built from a list of measured and predicted phases of these elements, in the same method. Most of those were relaxed by a learned potential and then loosely by DFT, which in a few left the potential's cell as it was.", "In our tests the cohesive energies of 22 transition metals missed by 0.4 eV per atom on average, and a compound carries its elements' errors in proportion.", "A label such as F1 counts that element's sites, in the structure's order.", "The formation energy is relative to fcc Sr (ferromagnetic in r²SCAN, unlike the real metal; the moments lower that metal by about 8 meV per Sr atom), hcp Os and F₂ molecules.", "Our list of phases has no other structure of this formula, so none was compared.", "The magnetic orders were compared without spin–orbit coupling, which is strong on Os, and can change which is lowest.", "r²SCAN can choose the wrong magnetic order, or give one to a crystal that really has none."], "caution": "Some of these results are doubtful; see the notes after them.", "values": {"formation_energy_eV_per_atom": -2.434, "energy_above_hull_meV_per_atom": 0, "cohesive_energy_eV_per_atom": 4.41, "band_gap_eV": 0.35, "gap_is_direct": false, "least_direct_gap_eV": 0.38, "density_g_per_cm3": 5.16, "volume_Å3_per_atom": 15.57, "magnetic_order": "ferromagnetic", "kind_of_order_is_decided_in_this_method": false, "net_moment_μB_per_formula_unit": 5.0, "formation_energy_with_spin_orbit_eV_per_atom": -2.444, "band_gap_with_spin_orbit_eV": 0.25, "dimensions_of_bonding": 3, "is_polar": false, "nearest_neighbours_Å": {"Os–F": 1.85, "Sr–F": 2.53}, "neighbours": {"Sr": "8 F at 2.53 Å", "Os": "6 F (1 at 1.85, 4 at 1.91 and 1 at 2.02 Å) [OsF₆ octahedron]", "F1": "2 Os at 2.02 Å (180° apart)", "F2": "1 Os at 1.85 Å", "F3": "1 Os at 1.91 Å and 1 Sr at 2.53 Å"}, "lowest_mixture_of_other_formulas": [{"formula": "SrOsF6", "space_group": "C2/m", "share_of_atoms": 0.571, "formation_energy_eV_per_atom": -2.781, "structure_is_from": "Alexandria"}, {"formula": "OsF5", "space_group": "P2_1/c", "share_of_atoms": 0.429, "formation_energy_eV_per_atom": -1.936, "structure_is_from": "the Materials Project"}], "energy_above_that_mixture_meV_per_atom": -15}, "structure": {"cell": {"a": 8.989, "c": 10.792}, "sites": [["Sr", "4a", 0, 0, 0.25], ["Os", "8h", 0.1585, 0.6585, 0], ["F", "4d", 0, 0.5, 0], ["F", "8h", 0.304, 0.804, 0], ["F", "32m", 0.0573, 0.2326, 0.3731]], "relaxed_in": "r²SCAN", "before_relaxation": {"source": "a guess, made by putting other elements into another crystal's structure, and relaxing or resizing it with learned potentials", "space_group": "I4/mcm", "cell": {"a": 8.962, "c": 10.717}, "sites": [["Sr", "4a", 0, 0, 0.25], ["Os", "8h", 0.153, 0.653, 0], ["F", "4d", 0, 0.5, 0], ["F", "8h", 0.2981, 0.7981, 0], ["F", "32m", 0.0526, 0.2345, 0.3728]]}}, "notes_on_the_results": {"notes": ["Another state ties with parallel spins, which are shown by convention.", "Through its 8 F, Sr shares corners with 8 Os. Through its 6 F, Os shares corners with 4 Sr and 1 Os (Os–F–Os 180°).", "The relaxed crystal is itself among the listed phases, one built by analogy with a form of SrRu₂F₁₁.", "The magnetic order is undecided, since the lowest states are too close to rank with confidence.", "The band gap is indirect, from Γ to a point near k = (0.7, 0.3, 0). Both edges of the gap belong to the minority spin. The least direct gap within one spin lies at Γ. Here k is in the reciprocal axes of the conventional cell.", "Spin–orbit coupling changes the gap by at most a third, and on average narrows the direct gaps by under a third of the least one, so the bands are taken not to be inverted by it.", "Without a U, the gap in r²SCAN of a compound with moments on an open d shell can be several times too narrow."]}, "run_times": {"relaxation_and_ground_state": ["The learned potential PET-MAD, first guess at the structure, which DFT may not use (28 atoms): 8 s on 4 vCPUs (AMD EPYC).", "r²SCAN single point, 2 runs (28 atoms): 14 s (75 k-points, light settings) and 18 s (3×3×3 k-mesh, spin-polarised) on 4 vCPUs (Intel Xeon).", "r²SCAN single point, 15 runs (spin-polarised): from 7 s (28 atoms, 75 k-points, light settings) to 63 s (112 atoms, 16 k-points, light settings) on 16 vCPUs, summing to 5.8 min.", "r²SCAN relaxation (28 atoms, 75 k-points, spin-polarised, 6 steps): 19 s on 16 vCPUs (Intel Xeon).", "r²SCAN single point with band energies, 3 runs (28 atoms, spin-polarised): from 12 s (3×3×3 k-mesh, bands at 13 k-points) to 30 s (108 k-points, bands at 60 k-points) on 16 vCPUs (Intel Xeon), summing to 64 s.", "r²SCAN+SOC single point with band energies, 2 runs (28 atoms, 3×3×3 k-mesh): 20 s (with a search for the band edges over many further k-points) and 63 s (bands at 13 k-points) on 16 vCPUs (Intel Xeon).", "Together these used 2.3 vCPU-hours."]}}